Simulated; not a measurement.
{"material": "amorphous Sc₀.₇Si₀.₃O₁.₄₁N₀.₁₆ on GaN", "family": "amorphous insulators on GaN and silicon carbide", "design": {"channel": "GaN", "host": "Sc", "guest": "Si", "share": 0.3, "nitrogen": 0.1}, "what": "one periodic stack of amorphous Sc₀.₇Si₀.₃O₁.₄₁N₀.₁₆ and GaN(0001), with two interfaces", "formula": "Ga120Sc32H18N128O73Si14", "method": "Quenched from the melt with the learned potential PET-MAD, and partly relaxed in r²SCAN with the channel's inner planes held. The barriers use this stack's line-up, HSE06 edges for the channel, and dielectric-dependent PBE0 edges for the vibrating glass. The channel is two mirrored halves, whose backs are capped with hydrogen and face each other across a gap.", "check_against_measurements": {"summary": "Barriers for holes were compared with 18 photoemission values from three groups, mostly of simple oxides on GaN. A change of insulator within one group's values was 0.63 eV off, against 1.03 eV for predicting no change, but among the metal oxides alone it was hardly better than predicting no change. Barriers for electrons failed the same check (1.6 eV off, no better than no change), and oxynitrides, the interface's own dipole and the other properties are unchecked.", "properties": {"barrier for holes": {"bar": "missed, with an error in a change of 0.63 eV, where 0.5 was allowed and predicting no change gives 1.03", "least_change_taken_as_resolved": "0.65 eV"}}, "failed": {"barrier for electrons": "an error in a change of 1.63 eV, against a bar of 0.50 and 1.60 for predicting no change"}}, "known_limit": "Against 12 measured cases on GaN and SiC, ten of this method's conduction edges were within about 0.8 eV, as often high as low. MgO's was about 3 eV too low, and that of an oxide of Al and Ti 1.5 eV too high. So a change in the barrier for electrons between insulators was no better than predicting none.", "caveats": ["By our own rule, a cell is partly crystallised if its cations' strongest Bragg peak is over half a perfect crystal's. Glassy ones have 0.15 to 0.4 of it, and some lie between.", "The hybrid's gaps of these glasses can miss those of real films by about 2 eV either way. Silica's is 9.9 eV against a measured 8.9 (Afanas'ev and Stesmans, 2000), and MgO's barriers on GaN are 2.3 eV for holes and 0.1 for electrons, against a measured 1.2 and 2.8 (Supardan and colleagues, 2019)."], "quench_ps": 13.8, "partly_crystallised": false, "strongest_bragg_peak_of_the_cations": 0.372, "barriers_ev": {"electrons": 2.048, "holes": 0.691}, "r2scan_gap_at_one_k_point_ev": 1.637, "largest_force_left_ev_angstrom": 0.077, "structure_from_learned_potential": {"lattice_angstrom": [[9.567, 5.524, 0.0], [-9.567, 5.524, 0.0], [0.0, 0.0, 46.664]], "sites_fractional": [["Ga", 0.0003, 0.4991, 0.6015], ["Ga", 0.1628, 0.8299, 0.6017], ["Ga", 0.0004, 0.0021, 0.6016], ["Ga", 0.1653, 0.3271, 0.6001], ["Ga", 0.3296, 0.6602, 0.6029], ["Ga", 0.3296, 0.1643, 0.6004], ["Ga", 0.5039, 0.4929, 0.601], ["Ga", 0.6642, 0.8301, 0.6039], ["Ga", 0.4994, 0.9964, 0.5944], ["Ga", 0.67, 0.3338, 0.6012], ["Ga", 0.8329, 0.6679, 0.6019], ["Ga", 0.8347, 0.1656, 0.6013], ["N", 0.1662, 0.6645, 0.5878], ["N", 0.3318, 0.9967, 0.5878], ["N", 0.1647, 0.1629, 0.5858], ["N", 0.336, 0.4967, 0.5886], ["N", 0.495, 0.8271, 0.5878], ["N", 0.5003, 0.3259, 0.587], ["N", 0.6644, 0.6643, 0.5875], ["N", 0.832, 0.9988, 0.5881], ["N", 0.6672, 0.1646, 0.5873], ["N", 0.8351, 0.5018, 0.5873], ["N", 0.0, 0.8355, 0.5877], ["N", 0.0003, 0.332, 0.5873], ["Ga", 0.1666, 0.6662, 0.546], ["Ga", 0.3314, 0.9995, 0.545], ["Ga", 0.1657, 0.1658, 0.5449], ["Ga", 0.3341, 0.4997, 0.5462], ["Ga", 0.4997, 0.8303, 0.5454], ["Ga", 0.5002, 0.3327, 0.5454], ["Ga", 0.6667, 0.6666, 0.5461], ["Ga", 0.8333, 0.9996, 0.5462], ["Ga", 0.6685, 0.1682, 0.5449], ["Ga", 0.8341, 0.5012, 0.5458], ["Ga", 0.9995, 0.8337, 0.546], ["Ga", 0.0002, 0.3334, 0.5456], ["N", 0.0, 0.5, 0.5319], ["N", 0.1667, 0.8333, 0.5319], ["N", 0.0, 0.0, 0.5319], ["N", 0.1667, 0.3333, 0.5319], ["N", 0.3333, 0.6667, 0.5319], ["N", 0.3333, 0.1667, 0.5319], ["N", 0.5, 0.5, 0.5319], ["N", 0.6667, 0.8333, 0.5319], ["N", 0.5, 0.0, 0.5319], ["N", 0.6667, 0.3333, 0.5319], ["N", 0.8333, 0.6667, 0.5319], ["N", 0.8333, 0.1667, 0.5319], ["Ga", 0.0, 0.5, 0.49], ["Ga", 0.1667, 0.8333, 0.49], ["Ga", 0.0, 0.0, 0.49], ["Ga", 0.1667, 0.3333, 0.49], ["Ga", 0.3333, 0.6667, 0.49], ["Ga", 0.3333, 0.1667, 0.49], ["Ga", 0.5, 0.5, 0.49], ["Ga", 0.6667, 0.8333, 0.49], ["Ga", 0.5, 0.0, 0.49], ["Ga", 0.6667, 0.3333, 0.49], ["Ga", 0.8333, 0.6667, 0.49], ["Ga", 0.8333, 0.1667, 0.49], ["N", 0.1667, 0.6667, 0.4762], ["N", 0.3333, 1.0, 0.4762], ["N", 0.1667, 0.1667, 0.4762], ["N", 0.3333, 0.5, 0.4762], ["N", 0.5, 0.8333, 0.4762], ["N", 0.5, 0.3333, 0.4762], ["N", 0.6667, 0.6667, 0.4762], ["N", 0.8333, 1.0, 0.4762], ["N", 0.6667, 0.1667, 0.4762], ["N", 0.8333, 0.5, 0.4762], ["N", 0.0, 0.8333, 0.4762], ["N", 1.0, 0.3333, 0.4762], ["Ga", 0.1667, 0.6667, 0.4343], ["Ga", 0.3333, 1.0, 0.4343], ["Ga", 0.1667, 0.1667, 0.4343], ["Ga", 0.3333, 0.5, 0.4343], ["Ga", 0.5, 0.8333, 0.4343], ["Ga", 0.5, 0.3333, 0.4343], ["Ga", 0.6667, 0.6667, 0.4343], ["Ga", 0.8333, 1.0, 0.4343], ["Ga", 0.6667, 0.1667, 0.4343], ["Ga", 0.8333, 0.5, 0.4343], ["Ga", 0.0, 0.8333, 0.4343], ["Ga", 1.0, 0.3333, 0.4343], ["N", 0.0, 0.5, 0.4206], ["N", 0.1667, 0.8333, 0.4206], ["N", 0.0, 0.0, 0.4206], ["N", 0.1667, 0.3333, 0.4206], ["N", 0.3333, 0.6667, 0.4206], ["N", 0.3333, 0.1667, 0.4206], ["N", 0.5, 0.5, 0.4206], ["N", 0.6667, 0.8333, 0.4206], ["N", 0.5, 0.0, 0.4206], ["N", 0.6667, 0.3333, 0.4206], ["N", 0.8333, 0.6667, 0.4206], ["N", 0.8333, 0.1667, 0.4206], ["Ga", 0.0, 0.5, 0.3786], ["Ga", 0.1667, 0.8333, 0.3786], ["Ga", 0.0, 0.0, 0.3786], ["Ga", 0.1667, 0.3333, 0.3786], ["Ga", 0.3333, 0.6667, 0.3786], ["Ga", 0.3333, 0.1667, 0.3786], ["Ga", 0.5, 0.5, 0.3786], ["Ga", 0.6667, 0.8333, 0.3786], ["Ga", 0.5, 0.0, 0.3786], ["Ga", 0.6667, 0.3333, 0.3786], ["Ga", 0.8333, 0.6667, 0.3786], ["Ga", 0.8333, 0.1667, 0.3786], ["N", 0.1667, 0.6667, 0.3649], ["N", 0.3333, 1.0, 0.3649], ["N", 0.1667, 0.1667, 0.3649], ["N", 0.3333, 0.5, 0.3649], ["N", 0.5, 0.8333, 0.3649], ["N", 0.5, 0.3333, 0.3649], ["N", 0.6667, 0.6667, 0.3649], ["N", 0.8333, 1.0, 0.3649], ["N", 0.6667, 0.1667, 0.3649], ["N", 0.8333, 0.5, 0.3649], ["N", 0.0, 0.8333, 0.3649], ["N", 1.0, 0.3333, 0.3649], ["H", 0.3333, 1.0, 0.3431], ["H", 0.1667, 0.1667, 0.3431], ["H", 0.3333, 0.5, 0.3431], ["H", 0.5, 0.8333, 0.3431], ["H", 0.6667, 0.6667, 0.3431], ["H", 0.6667, 0.1667, 0.3431], ["H", 0.8333, 0.5, 0.3431], ["H", 0.0, 0.8333, 0.3431], ["H", 1.0, 0.3333, 0.3431], ["Ga", 0.0065, 0.4991, 0.9996], ["Ga", 0.1703, 0.8339, 0.0013], ["Ga", 0.0011, 0.0036, 0.0035], ["Ga", 0.1631, 0.3316, 0.0009], ["Ga", 0.3327, 0.6617, 0.9975], ["Ga", 0.3316, 0.1696, 0.9994], ["Ga", 0.5044, 0.5009, 0.9965], ["Ga", 0.673, 0.8371, 0.0014], ["Ga", 0.5034, 0.0064, 0.0017], ["Ga", 0.6897, 0.3335, 0.9981], ["Ga", 0.8375, 0.6726, 0.0], ["Ga", 0.8307, 0.1854, 0.9993], ["N", 0.1736, 0.6704, 0.0146], ["N", 0.3353, 0.0056, 0.0135], ["N", 0.1694, 0.1688, 0.0149], ["N", 0.3351, 0.4975, 0.0121], ["N", 0.5013, 0.8336, 0.012], ["N", 0.5097, 0.3338, 0.0098], ["N", 0.6673, 0.6673, 0.0134], ["N", 0.8352, 0.0111, 0.013], ["N", 0.663, 0.1645, 0.0169], ["N", 0.8424, 0.5095, 0.0129], ["N", 0.0041, 0.8376, 0.0144], ["N", 0.0026, 0.3342, 0.0155], ["Ga", 0.1678, 0.6666, 0.0556], ["Ga", 0.3336, 0.0011, 0.0556], ["Ga", 0.1677, 0.1676, 0.0564], ["Ga", 0.3339, 0.5002, 0.0547], ["Ga", 0.4993, 0.8328, 0.055], ["Ga", 0.5023, 0.3336, 0.0539], ["Ga", 0.6663, 0.6658, 0.0554], ["Ga", 0.8331, 0.0026, 0.0555], ["Ga", 0.6666, 0.1667, 0.0571], ["Ga", 0.8348, 0.5011, 0.0551], ["Ga", 0.0006, 0.833, 0.0561], ["Ga", 0.0001, 0.3333, 0.0563], ["N", 0.0, 0.5, 0.0694], ["N", 0.1667, 0.8333, 0.0694], ["N", 0.0, 0.0, 0.0694], ["N", 0.1667, 0.3333, 0.0694], ["N", 0.3333, 0.6667, 0.0694], ["N", 0.3333, 0.1667, 0.0694], ["N", 0.5, 0.5, 0.0694], ["N", 0.6667, 0.8333, 0.0694], ["N", 0.5, 0.0, 0.0694], ["N", 0.6667, 0.3333, 0.0694], ["N", 0.8333, 0.6667, 0.0694], ["N", 0.8333, 0.1667, 0.0694], ["Ga", 0.0, 0.5, 0.1113], ["Ga", 0.1667, 0.8333, 0.1113], ["Ga", 0.0, 0.0, 0.1113], ["Ga", 0.1667, 0.3333, 0.1113], ["Ga", 0.3333, 0.6667, 0.1113], ["Ga", 0.3333, 0.1667, 0.1113], ["Ga", 0.5, 0.5, 0.1113], ["Ga", 0.6667, 0.8333, 0.1113], ["Ga", 0.5, 0.0, 0.1113], ["Ga", 0.6667, 0.3333, 0.1113], ["Ga", 0.8333, 0.6667, 0.1113], ["Ga", 0.8333, 0.1667, 0.1113], ["N", 0.1667, 0.6667, 0.125], ["N", 0.3333, 1.0, 0.125], ["N", 0.1667, 0.1667, 0.125], ["N", 0.3333, 0.5, 0.125], ["N", 0.5, 0.8333, 0.125], ["N", 0.5, 0.3333, 0.125], ["N", 0.6667, 0.6667, 0.125], ["N", 0.8333, 1.0, 0.125], ["N", 0.6667, 0.1667, 0.125], ["N", 0.8333, 0.5, 0.125], ["N", 0.0, 0.8333, 0.125], ["N", 1.0, 0.3333, 0.125], ["Ga", 0.1667, 0.6667, 0.167], ["Ga", 0.3333, 1.0, 0.167], ["Ga", 0.1667, 0.1667, 0.167], ["Ga", 0.3333, 0.5, 0.167], ["Ga", 0.5, 0.8333, 0.167], ["Ga", 0.5, 0.3333, 0.167], ["Ga", 0.6667, 0.6667, 0.167], ["Ga", 0.8333, 1.0, 0.167], ["Ga", 0.6667, 0.1667, 0.167], ["Ga", 0.8333, 0.5, 0.167], ["Ga", 0.0, 0.8333, 0.167], ["Ga", 1.0, 0.3333, 0.167], ["N", 0.0, 0.5, 0.1807], ["N", 0.1667, 0.8333, 0.1807], ["N", 0.0, 0.0, 0.1807], ["N", 0.1667, 0.3333, 0.1807], ["N", 0.3333, 0.6667, 0.1807], ["N", 0.3333, 0.1667, 0.1807], ["N", 0.5, 0.5, 0.1807], ["N", 0.6667, 0.8333, 0.1807], ["N", 0.5, 0.0, 0.1807], ["N", 0.6667, 0.3333, 0.1807], ["N", 0.8333, 0.6667, 0.1807], ["N", 0.8333, 0.1667, 0.1807], ["Ga", 0.0, 0.5, 0.2226], ["Ga", 0.1667, 0.8333, 0.2226], ["Ga", 0.0, 0.0, 0.2226], ["Ga", 0.1667, 0.3333, 0.2226], ["Ga", 0.3333, 0.6667, 0.2226], ["Ga", 0.3333, 0.1667, 0.2226], ["Ga", 0.5, 0.5, 0.2226], ["Ga", 0.6667, 0.8333, 0.2226], ["Ga", 0.5, 0.0, 0.2226], ["Ga", 0.6667, 0.3333, 0.2226], ["Ga", 0.8333, 0.6667, 0.2226], ["Ga", 0.8333, 0.1667, 0.2226], ["N", 0.1667, 0.6667, 0.2363], ["N", 0.3333, 1.0, 0.2363], ["N", 0.1667, 0.1667, 0.2363], ["N", 0.3333, 0.5, 0.2363], ["N", 0.5, 0.8333, 0.2363], ["N", 0.5, 0.3333, 0.2363], ["N", 0.6667, 0.6667, 0.2363], ["N", 0.8333, 1.0, 0.2363], ["N", 0.6667, 0.1667, 0.2363], ["N", 0.8333, 0.5, 0.2363], ["N", 0.0, 0.8333, 0.2363], ["N", 1.0, 0.3333, 0.2363], ["H", 0.3333, 1.0, 0.2582], ["H", 0.1667, 0.1667, 0.2582], ["H", 0.3333, 0.5, 0.2582], ["H", 0.5, 0.8333, 0.2582], ["H", 0.6667, 0.6667, 0.2582], ["H", 0.6667, 0.1667, 0.2582], ["H", 0.8333, 0.5, 0.2582], ["H", 0.0, 0.8333, 0.2582], ["H", 1.0, 0.3333, 0.2582], ["O", 0.1855, 0.292, 0.7459], ["O", 0.4484, 0.6759, 0.8019], ["O", 0.1995, 0.8362, 0.9625], ["O", 0.7628, 0.072, 0.7541], ["O", 0.6579, 0.2451, 0.8572], ["O", 0.1619, 0.1146, 0.8139], ["Sc", 0.1713, 0.5185, 0.8747], ["Si", 0.8439, 0.8452, 0.9479], ["O", 0.525, 0.0317, 0.9613], ["Sc", 0.8578, 0.2461, 0.7833], ["Sc", 0.3244, 0.9709, 0.8764], ["O", 0.4869, 0.0475, 0.7288], ["Sc", 0.0067, 0.1345, 0.8341], ["O", 0.9435, 0.9801, 0.8613], ["O", 0.4812, 0.8074, 0.7265], ["O", 0.9504, 0.1338, 0.6985], ["Sc", 0.4848, 0.0649, 0.7726], ["O", 0.8412, 0.1844, 0.9193], ["O", 0.5325, 0.4669, 0.6399], ["O", 0.265, 0.1377, 0.9592], ["Sc", 0.3993, 0.8123, 0.818], ["O", 0.4944, 0.5025, 0.9578], ["O", 0.8374, 0.5067, 0.74], ["Sc", 0.4701, 0.4091, 0.7071], ["O", 0.83, 0.8369, 0.685], ["O", 0.8338, 0.69, 0.6407], ["N", 0.1882, 0.3234, 0.8571], ["O", 0.9719, 0.3471, 0.7435], ["O", 0.2002, 0.4177, 0.9116], ["Sc", 0.3644, 0.6105, 0.7268], ["O", 0.1078, 0.5184, 0.9665], ["Si", 0.8178, 0.2844, 0.8517], ["O", 0.3699, 0.1537, 0.8614], ["O", 0.659, 0.5046, 0.6862], ["O", 0.2438, 0.2777, 0.6854], ["Sc", 0.367, 0.2881, 0.7652], ["O", 0.4472, 0.2041, 0.7956], ["Si", 0.8416, 0.3344, 0.6533], ["O", 0.8578, 0.8664, 0.9142], ["O", 0.1869, 0.5539, 0.6987], ["O", 0.3795, 0.9044, 0.6848], ["Sc", 0.8533, 0.0376, 0.8938], ["O", 0.9049, 0.6552, 0.8838], ["Sc", 0.1589, 0.932, 0.8123], ["Sc", 0.811, 0.9933, 0.6656], ["O", 0.2972, 0.1486, 0.6387], ["O", 0.9331, 0.4345, 0.8658], ["O", 0.1858, 0.9403, 0.9075], ["Sc", 0.6331, 0.3378, 0.8173], ["O", 0.1526, 0.0263, 0.6836], ["Si", 0.1176, 0.3784, 0.7592], ["N", 0.6969, 0.3395, 0.6415], ["Sc", 0.1037, 0.1152, 0.719], ["O", 0.4537, 0.8882, 0.8582], ["Sc", 0.5368, 0.8742, 0.943], ["Sc", 0.3536, 0.0787, 0.6985], ["O", 0.8616, 0.169, 0.8589], ["Sc", 0.6904, 0.2212, 0.9319], ["Si", 0.6966, 0.4126, 0.7573], ["Sc", 0.4111, 0.5276, 0.9249], ["O", 0.5481, 0.4063, 0.844], ["O", 0.2283, 0.5428, 0.7624], ["Sc", 0.5608, 0.6012, 0.7836], ["O", 0.9849, 0.9634, 0.7468], ["Sc", 0.3348, 0.0087, 0.9377], ["O", 0.8484, 0.0697, 0.8028], ["Si", 0.8971, 0.8613, 0.7715], ["O", 0.1483, 0.8169, 0.6407], ["Sc", 0.0087, 0.8609, 0.8838], ["Si", 0.2159, 0.2936, 0.8925], ["Si", 0.9066, 0.518, 0.894], ["Si", 0.7199, 0.9624, 0.7814], ["Sc", 0.5409, 0.3071, 0.8831], ["N", 0.8061, 0.3014, 0.969], ["O", 0.6773, 0.493, 0.7854], ["O", 0.1692, 0.2994, 0.6392], ["Si", 0.4659, 0.8191, 0.8883], ["O", 0.5494, 0.3458, 0.7402], ["O", 0.9854, 0.4681, 0.641], ["N", 0.0542, 0.5447, 0.9109], ["O", 0.826, 0.3267, 0.8179], ["Si", 0.1775, 0.1608, 0.6567], ["O", 0.0432, 0.6979, 0.6916], ["Sc", 0.9787, 0.5212, 0.7123], ["N", 0.6586, 0.8371, 0.6428], ["O", 0.8473, 0.7145, 0.9614], ["Si", 0.5988, 0.3883, 0.6602], ["O", 0.401, 0.6492, 0.8883], ["O", 0.3749, 0.4096, 0.7995], ["O", 0.4633, 0.5157, 0.7462], ["O", 0.0701, 0.3328, 0.7929], ["O", 0.3864, 0.36, 0.9], ["O", 0.8322, 0.1875, 0.6416], ["O", 0.6627, 0.0206, 0.6933], ["O", 0.8547, 0.344, 0.6885], ["Si", 0.5081, 0.9393, 0.7077], ["O", 0.6905, 0.2697, 0.7706], ["Sc", 0.6668, 0.682, 0.6644], ["O", 0.9887, 0.9936, 0.9612], ["Sc", 0.0124, 0.3638, 0.9375], ["N", 0.0982, 0.1458, 0.9105], ["O", 0.9747, 0.8133, 0.7928], ["O", 0.6268, 0.8971, 0.9015], ["O", 0.7073, 0.8555, 0.9603], ["O", 0.7521, 0.401, 0.9072], ["Sc", 0.2555, 0.4649, 0.6682], ["Sc", 0.9896, 0.8225, 0.6675], ["Sc", 0.8226, 0.1753, 0.7161], ["O", 0.3179, 0.9112, 0.795], ["O", 0.4391, 0.5616, 0.6899], ["O", 0.233, 0.6214, 0.8366], ["O", 0.1537, 0.8735, 0.8517], ["O", 0.4945, 0.154, 0.9129], ["N", 0.3748, 0.8535, 0.9136], ["N", 0.7296, 0.8147, 0.7765], ["Sc", 0.2131, 0.7245, 0.6681], ["O", 0.1146, 0.2675, 0.9624], ["O", 0.0145, 0.0317, 0.6425], ["Si", 0.1252, 0.1398, 0.9458], ["O", 0.2936, 0.6299, 0.6419], ["Sc", 0.2611, 0.5021, 0.8093], ["Sc", 0.2007, 0.689, 0.9384], ["Sc", 0.3375, 0.2738, 0.8341], ["O", 0.3807, 0.6855, 0.9568], ["O", 0.5776, 0.9601, 0.7929], ["O", 0.2946, 0.1384, 0.7338], ["O", 0.484, 0.2588, 0.6804]]}, "structure_after_r2scan": {"lattice_angstrom": [[9.567, 5.524, 0.0], [-9.567, 5.524, 0.0], [0.0, 0.0, 46.664]], "sites_fractional": [["Ga", 0.9983, 0.4966, 0.6019], ["Ga", 0.1614, 0.8279, 0.6021], ["Ga", 0.9992, 0.0008, 0.6019], ["Ga", 0.1642, 0.3255, 0.6004], ["Ga", 0.3275, 0.6581, 0.6033], ["Ga", 0.3278, 0.1624, 0.6008], ["Ga", 0.5025, 0.4911, 0.6012], ["Ga", 0.6622, 0.8281, 0.6039], ["Ga", 0.4989, 0.9956, 0.5948], ["Ga", 0.6681, 0.332, 0.6014], ["Ga", 0.8315, 0.666, 0.602], ["Ga", 0.8337, 0.1642, 0.6014], ["N", 0.1643, 0.6625, 0.588], ["N", 0.3305, 0.9952, 0.588], ["N", 0.1636, 0.1617, 0.5859], ["N", 0.3347, 0.4951, 0.5889], ["N", 0.4931, 0.8255, 0.5879], ["N", 0.4988, 0.3242, 0.5871], ["N", 0.6633, 0.6622, 0.5875], ["N", 0.8311, 0.9976, 0.5882], ["N", 0.6667, 0.1637, 0.5873], ["N", 0.8338, 0.4999, 0.5875], ["N", 0.999, 0.8342, 0.5879], ["N", 0.9996, 0.3306, 0.5875], ["Ga", 0.1663, 0.6659, 0.5463], ["Ga", 0.3313, 0.9993, 0.5453], ["Ga", 0.1656, 0.1658, 0.5451], ["Ga", 0.3339, 0.4995, 0.5464], ["Ga", 0.4993, 0.8301, 0.5455], ["Ga", 0.5, 0.3324, 0.5456], ["Ga", 0.6666, 0.6663, 0.5462], ["Ga", 0.8333, 0.9996, 0.5463], ["Ga", 0.6683, 0.1681, 0.545], ["Ga", 0.8341, 0.5011, 0.546], ["Ga", 0.9994, 0.8336, 0.5462], ["Ga", 0.0002, 0.3334, 0.5458], ["N", 0.0, 0.5, 0.5319], ["N", 0.1667, 0.8333, 0.5319], ["N", 0.0, 0.0, 0.5319], ["N", 0.1667, 0.3333, 0.5319], ["N", 0.3333, 0.6667, 0.5319], ["N", 0.3333, 0.1667, 0.5319], ["N", 0.5, 0.5, 0.5319], ["N", 0.6667, 0.8333, 0.5319], ["N", 0.5, 0.0, 0.5319], ["N", 0.6667, 0.3333, 0.5319], ["N", 0.8333, 0.6667, 0.5319], ["N", 0.8333, 0.1667, 0.5319], ["Ga", 0.0, 0.5, 0.49], ["Ga", 0.1667, 0.8333, 0.49], ["Ga", 0.0, 0.0, 0.49], ["Ga", 0.1667, 0.3333, 0.49], ["Ga", 0.3333, 0.6667, 0.49], ["Ga", 0.3333, 0.1667, 0.49], ["Ga", 0.5, 0.5, 0.49], ["Ga", 0.6667, 0.8333, 0.49], ["Ga", 0.5, 0.0, 0.49], ["Ga", 0.6667, 0.3333, 0.49], ["Ga", 0.8333, 0.6667, 0.49], ["Ga", 0.8333, 0.1667, 0.49], ["N", 0.1667, 0.6667, 0.4762], ["N", 0.3333, 1.0, 0.4762], ["N", 0.1667, 0.1667, 0.4762], ["N", 0.3333, 0.5, 0.4762], ["N", 0.5, 0.8333, 0.4762], ["N", 0.5, 0.3333, 0.4762], ["N", 0.6667, 0.6667, 0.4762], ["N", 0.8333, 1.0, 0.4762], ["N", 0.6667, 0.1667, 0.4762], ["N", 0.8333, 0.5, 0.4762], ["N", 0.0, 0.8333, 0.4762], ["N", 1.0, 0.3333, 0.4762], ["Ga", 0.1667, 0.6667, 0.4343], ["Ga", 0.3333, 1.0, 0.4343], ["Ga", 0.1667, 0.1667, 0.4343], ["Ga", 0.3333, 0.5, 0.4343], ["Ga", 0.5, 0.8333, 0.4343], ["Ga", 0.5, 0.3333, 0.4343], ["Ga", 0.6667, 0.6667, 0.4343], ["Ga", 0.8333, 1.0, 0.4343], ["Ga", 0.6667, 0.1667, 0.4343], ["Ga", 0.8333, 0.5, 0.4343], ["Ga", 0.0, 0.8333, 0.4343], ["Ga", 1.0, 0.3333, 0.4343], ["N", 0.0, 0.5, 0.4206], ["N", 0.1667, 0.8333, 0.4206], ["N", 0.0, 0.0, 0.4206], ["N", 0.1667, 0.3333, 0.4206], ["N", 0.3333, 0.6667, 0.4206], ["N", 0.3333, 0.1667, 0.4206], ["N", 0.5, 0.5, 0.4206], ["N", 0.6667, 0.8333, 0.4206], ["N", 0.5, 0.0, 0.4206], ["N", 0.6667, 0.3333, 0.4206], ["N", 0.8333, 0.6667, 0.4206], ["N", 0.8333, 0.1667, 0.4206], ["Ga", 0.0, 0.5, 0.3786], ["Ga", 0.1667, 0.8333, 0.3786], ["Ga", 0.0, 0.0, 0.3786], ["Ga", 0.1667, 0.3333, 0.3786], ["Ga", 0.3333, 0.6667, 0.3786], ["Ga", 0.3333, 0.1667, 0.3786], ["Ga", 0.5, 0.5, 0.3786], ["Ga", 0.6667, 0.8333, 0.3786], ["Ga", 0.5, 0.0, 0.3786], ["Ga", 0.6667, 0.3333, 0.3786], ["Ga", 0.8333, 0.6667, 0.3786], ["Ga", 0.8333, 0.1667, 0.3786], ["N", 0.1667, 0.6667, 0.3649], ["N", 0.3333, 1.0, 0.3649], ["N", 0.1667, 0.1667, 0.3649], ["N", 0.3333, 0.5, 0.3649], ["N", 0.5, 0.8333, 0.3649], ["N", 0.5, 0.3333, 0.3649], ["N", 0.6667, 0.6667, 0.3649], ["N", 0.8333, 1.0, 0.3649], ["N", 0.6667, 0.1667, 0.3649], ["N", 0.8333, 0.5, 0.3649], ["N", 0.0, 0.8333, 0.3649], ["N", 1.0, 0.3333, 0.3649], ["H", 0.3333, 1.0, 0.3431], ["H", 0.1667, 0.1667, 0.3431], ["H", 0.3333, 0.5, 0.3431], ["H", 0.5, 0.8333, 0.3431], ["H", 0.6667, 0.6667, 0.3431], ["H", 0.6667, 0.1667, 0.3431], ["H", 0.8333, 0.5, 0.3431], ["H", 0.0, 0.8333, 0.3431], ["H", 1.0, 0.3333, 0.3431], ["Ga", 0.0064, 0.5017, 0.9997], ["Ga", 0.1696, 0.8357, 0.0012], ["Ga", 0.0004, 0.005, 0.0033], ["Ga", 0.1617, 0.3328, 0.0007], ["Ga", 0.3308, 0.6626, 0.9972], ["Ga", 0.33, 0.1708, 0.9992], ["Ga", 0.5023, 0.5022, 0.9963], ["Ga", 0.6712, 0.8383, 0.0012], ["Ga", 0.5022, 0.0077, 0.0015], ["Ga", 0.6889, 0.3347, 0.998], ["Ga", 0.836, 0.6744, 0.9998], ["Ga", 0.8298, 0.1865, 0.9991], ["N", 0.1734, 0.6726, 0.0147], ["N", 0.3346, 0.0075, 0.0135], ["N", 0.1682, 0.1702, 0.0148], ["N", 0.3336, 0.4987, 0.0121], ["N", 0.5001, 0.8348, 0.012], ["N", 0.5085, 0.3351, 0.0096], ["N", 0.6659, 0.6685, 0.0133], ["N", 0.8345, 0.0117, 0.013], ["N", 0.6625, 0.1657, 0.0168], ["N", 0.8415, 0.5112, 0.0128], ["N", 0.0032, 0.839, 0.0143], ["N", 0.0015, 0.3358, 0.0154], ["Ga", 0.1679, 0.667, 0.0556], ["Ga", 0.3336, 0.0014, 0.0555], ["Ga", 0.1676, 0.1678, 0.0563], ["Ga", 0.3336, 0.5003, 0.0546], ["Ga", 0.4991, 0.833, 0.0549], ["Ga", 0.5022, 0.3338, 0.0537], ["Ga", 0.666, 0.666, 0.0552], ["Ga", 0.833, 0.0027, 0.0554], ["Ga", 0.6664, 0.1667, 0.057], ["Ga", 0.8347, 0.5015, 0.0551], ["Ga", 0.0004, 0.8332, 0.056], ["Ga", 1.0, 0.3334, 0.0562], ["N", 0.0, 0.5, 0.0694], ["N", 0.1667, 0.8333, 0.0694], ["N", 0.0, 0.0, 0.0694], ["N", 0.1667, 0.3333, 0.0694], ["N", 0.3333, 0.6667, 0.0694], ["N", 0.3333, 0.1667, 0.0694], ["N", 0.5, 0.5, 0.0694], ["N", 0.6667, 0.8333, 0.0694], ["N", 0.5, 0.0, 0.0694], ["N", 0.6667, 0.3333, 0.0694], ["N", 0.8333, 0.6667, 0.0694], ["N", 0.8333, 0.1667, 0.0694], ["Ga", 0.0, 0.5, 0.1113], ["Ga", 0.1667, 0.8333, 0.1113], ["Ga", 0.0, 0.0, 0.1113], ["Ga", 0.1667, 0.3333, 0.1113], ["Ga", 0.3333, 0.6667, 0.1113], ["Ga", 0.3333, 0.1667, 0.1113], ["Ga", 0.5, 0.5, 0.1113], ["Ga", 0.6667, 0.8333, 0.1113], ["Ga", 0.5, 0.0, 0.1113], ["Ga", 0.6667, 0.3333, 0.1113], ["Ga", 0.8333, 0.6667, 0.1113], ["Ga", 0.8333, 0.1667, 0.1113], ["N", 0.1667, 0.6667, 0.125], ["N", 0.3333, 1.0, 0.125], ["N", 0.1667, 0.1667, 0.125], ["N", 0.3333, 0.5, 0.125], ["N", 0.5, 0.8333, 0.125], ["N", 0.5, 0.3333, 0.125], ["N", 0.6667, 0.6667, 0.125], ["N", 0.8333, 1.0, 0.125], ["N", 0.6667, 0.1667, 0.125], ["N", 0.8333, 0.5, 0.125], ["N", 0.0, 0.8333, 0.125], ["N", 1.0, 0.3333, 0.125], ["Ga", 0.1667, 0.6667, 0.167], ["Ga", 0.3333, 1.0, 0.167], ["Ga", 0.1667, 0.1667, 0.167], ["Ga", 0.3333, 0.5, 0.167], ["Ga", 0.5, 0.8333, 0.167], ["Ga", 0.5, 0.3333, 0.167], ["Ga", 0.6667, 0.6667, 0.167], ["Ga", 0.8333, 1.0, 0.167], ["Ga", 0.6667, 0.1667, 0.167], ["Ga", 0.8333, 0.5, 0.167], ["Ga", 0.0, 0.8333, 0.167], ["Ga", 1.0, 0.3333, 0.167], ["N", 0.0, 0.5, 0.1807], ["N", 0.1667, 0.8333, 0.1807], ["N", 0.0, 0.0, 0.1807], ["N", 0.1667, 0.3333, 0.1807], ["N", 0.3333, 0.6667, 0.1807], ["N", 0.3333, 0.1667, 0.1807], ["N", 0.5, 0.5, 0.1807], ["N", 0.6667, 0.8333, 0.1807], ["N", 0.5, 0.0, 0.1807], ["N", 0.6667, 0.3333, 0.1807], ["N", 0.8333, 0.6667, 0.1807], ["N", 0.8333, 0.1667, 0.1807], ["Ga", 0.0, 0.5, 0.2226], ["Ga", 0.1667, 0.8333, 0.2226], ["Ga", 0.0, 0.0, 0.2226], ["Ga", 0.1667, 0.3333, 0.2226], ["Ga", 0.3333, 0.6667, 0.2226], ["Ga", 0.3333, 0.1667, 0.2226], ["Ga", 0.5, 0.5, 0.2226], ["Ga", 0.6667, 0.8333, 0.2226], ["Ga", 0.5, 0.0, 0.2226], ["Ga", 0.6667, 0.3333, 0.2226], ["Ga", 0.8333, 0.6667, 0.2226], ["Ga", 0.8333, 0.1667, 0.2226], ["N", 0.1667, 0.6667, 0.2363], ["N", 0.3333, 1.0, 0.2363], ["N", 0.1667, 0.1667, 0.2363], ["N", 0.3333, 0.5, 0.2363], ["N", 0.5, 0.8333, 0.2363], ["N", 0.5, 0.3333, 0.2363], ["N", 0.6667, 0.6667, 0.2363], ["N", 0.8333, 1.0, 0.2363], ["N", 0.6667, 0.1667, 0.2363], ["N", 0.8333, 0.5, 0.2363], ["N", 0.0, 0.8333, 0.2363], ["N", 1.0, 0.3333, 0.2363], ["H", 0.3333, 1.0, 0.2582], ["H", 0.1667, 0.1667, 0.2582], ["H", 0.3333, 0.5, 0.2582], ["H", 0.5, 0.8333, 0.2582], ["H", 0.6667, 0.6667, 0.2582], ["H", 0.6667, 0.1667, 0.2582], ["H", 0.8333, 0.5, 0.2582], ["H", 0.0, 0.8333, 0.2582], ["H", 1.0, 0.3333, 0.2582], ["O", 0.1716, 0.2793, 0.7467], ["O", 0.4319, 0.661, 0.8039], ["O", 0.1986, 0.8382, 0.9626], ["O", 0.7481, 0.0642, 0.7544], ["O", 0.6502, 0.2433, 0.8578], ["O", 0.1473, 0.103, 0.8136], ["Sc", 0.1584, 0.5173, 0.8752], ["Si", 0.8411, 0.8495, 0.948], ["O", 0.5226, 0.033, 0.9612], ["Sc", 0.844, 0.2377, 0.7837], ["Sc", 0.312, 0.9639, 0.8756], ["O", 0.4807, 0.0429, 0.729], ["Sc", 0.9951, 0.1309, 0.8331], ["O", 0.9343, 0.9807, 0.8613], ["O", 0.4702, 0.8002, 0.7272], ["O", 0.9419, 0.127, 0.6988], ["Sc", 0.467, 0.0542, 0.7729], ["O", 0.8348, 0.1853, 0.9193], ["O", 0.5284, 0.463, 0.6401], ["O", 0.2608, 0.1389, 0.9591], ["Sc", 0.3807, 0.7992, 0.8178], ["O", 0.487, 0.502, 0.9577], ["O", 0.8238, 0.4934, 0.74], ["Sc", 0.4679, 0.4091, 0.7074], ["O", 0.8239, 0.8317, 0.685], ["O", 0.8296, 0.6857, 0.6407], ["N", 0.1821, 0.3234, 0.8561], ["O", 0.961, 0.3376, 0.7443], ["O", 0.1891, 0.4161, 0.9111], ["Sc", 0.353, 0.6021, 0.7275], ["O", 0.1065, 0.5205, 0.9665], ["Si", 0.8108, 0.286, 0.8521], ["O", 0.3613, 0.1501, 0.8624], ["O", 0.655, 0.5009, 0.6863], ["O", 0.2375, 0.2719, 0.6861], ["Sc", 0.3539, 0.278, 0.7652], ["O", 0.4335, 0.1956, 0.7964], ["Si", 0.8362, 0.3291, 0.6536], ["O", 0.8546, 0.8715, 0.9143], ["O", 0.178, 0.5461, 0.6989], ["O", 0.3705, 0.8984, 0.6856], ["Sc", 0.846, 0.0394, 0.8935], ["O", 0.8946, 0.6565, 0.8846], ["Sc", 0.1389, 0.918, 0.8114], ["Sc", 0.805, 0.9886, 0.6658], ["O", 0.2925, 0.145, 0.6389], ["O", 0.9233, 0.4367, 0.8663], ["O", 0.1783, 0.9365, 0.9074], ["Sc", 0.6241, 0.3315, 0.817], ["O", 0.1458, 0.021, 0.6838], ["Si", 0.1062, 0.3677, 0.7602], ["N", 0.6913, 0.334, 0.6418], ["Sc", 0.0925, 0.105, 0.7196], ["O", 0.4405, 0.8813, 0.8578], ["Sc", 0.5322, 0.8756, 0.9424], ["Sc", 0.3466, 0.0735, 0.6995], ["O", 0.8581, 0.1731, 0.859], ["Sc", 0.6841, 0.2228, 0.9319], ["Si", 0.6825, 0.4011, 0.7573], ["Sc", 0.3992, 0.5252, 0.925], ["O", 0.537, 0.3999, 0.8434], ["O", 0.2169, 0.5317, 0.7629], ["Sc", 0.5445, 0.5893, 0.7847], ["O", 0.9673, 0.9535, 0.7469], ["Sc", 0.3294, 0.011, 0.9371], ["O", 0.8285, 0.0601, 0.8034], ["Si", 0.8778, 0.8495, 0.7712], ["O", 0.1432, 0.8116, 0.641], ["Sc", 0.0009, 0.8627, 0.8837], ["Si", 0.2083, 0.2942, 0.8918], ["Si", 0.8969, 0.5197, 0.8945], ["Si", 0.7024, 0.9531, 0.7814], ["Sc", 0.5321, 0.307, 0.8831], ["N", 0.8053, 0.303, 0.9689], ["O", 0.6619, 0.4832, 0.7849], ["O", 0.1653, 0.2957, 0.6394], ["Si", 0.4585, 0.8184, 0.8881], ["O", 0.536, 0.3323, 0.7399], ["O", 0.9797, 0.4631, 0.6413], ["N", 0.0442, 0.5453, 0.9116], ["O", 0.819, 0.3259, 0.8182], ["Si", 0.1729, 0.1567, 0.6573], ["O", 0.0349, 0.6894, 0.6917], ["Sc", 0.9703, 0.5133, 0.7129], ["N", 0.653, 0.8319, 0.6427], ["O", 0.8432, 0.7178, 0.9614], ["Si", 0.5931, 0.3829, 0.6606], ["O", 0.3904, 0.6483, 0.8891], ["O", 0.3603, 0.3977, 0.7993], ["O", 0.4521, 0.5061, 0.7464], ["O", 0.0569, 0.3202, 0.7938], ["O", 0.3784, 0.3623, 0.8996], ["O", 0.8277, 0.1829, 0.6416], ["O", 0.6537, 0.012, 0.6936], ["O", 0.8483, 0.3368, 0.6887], ["Si", 0.4995, 0.9324, 0.7083], ["O", 0.6757, 0.2601, 0.7718], ["Sc", 0.6615, 0.6776, 0.6644], ["O", 0.9861, 0.9964, 0.9612], ["Sc", 0.0038, 0.3641, 0.9379], ["N", 0.0948, 0.1466, 0.9102], ["O", 0.9539, 0.798, 0.7922], ["O", 0.6203, 0.8976, 0.9007], ["O", 0.7045, 0.8597, 0.9603], ["O", 0.7435, 0.4026, 0.9078], ["Sc", 0.2492, 0.4591, 0.6686], ["Sc", 0.9844, 0.8164, 0.6678], ["Sc", 0.8128, 0.1679, 0.7165], ["O", 0.3003, 0.9007, 0.7948], ["O", 0.4317, 0.5573, 0.6903], ["O", 0.2169, 0.6141, 0.8371], ["O", 0.1407, 0.8698, 0.8515], ["O", 0.4896, 0.1591, 0.9139], ["N", 0.3706, 0.856, 0.9136], ["N", 0.7112, 0.8049, 0.7766], ["Sc", 0.2058, 0.7173, 0.6685], ["O", 0.1112, 0.2693, 0.9623], ["O", 0.01, 0.0285, 0.6426], ["Si", 0.1218, 0.1422, 0.9454], ["O", 0.287, 0.624, 0.6421], ["Sc", 0.2461, 0.486, 0.812], ["Sc", 0.1965, 0.6908, 0.9382], ["Sc", 0.3265, 0.2606, 0.8333], ["O", 0.3773, 0.6875, 0.9567], ["O", 0.5581, 0.9474, 0.7924], ["O", 0.2795, 0.1207, 0.7352], ["O", 0.478, 0.2553, 0.681]]}, "definitions": "The barrier for holes is the channel's valence edge less the insulator's, and that for electrons is the insulator's conduction edge less the channel's. By our own rule, the glass's valence edge passes over one filled level for every 20 anions, which in oxides usually puts it 0.2 to 0.7 eV under the highest, and with nitrogen can put it further. Its conduction edge passes over up to as many empty levels that are spread over fewer than ten atoms.", "run_times": ["r²SCAN and HSE06 on the channel's crystal (4 atoms): 11 s on 16 vCPUs (Intel Xeon).", "melt, quench and vibrations of the glass with PET-MAD, 6 runs (113 atoms): 1,718 to 2,060 s each on 4 vCPUs (AMD EPYC).", "r²SCAN relaxation of the glass in the DFT code, 6 runs (113 atoms): 241 to 870 s each on 16 vCPUs (Intel Xeon).", "levels of the glass in the DFT code, once with HSE06 and twice with dielectric-dependent PBE0, 6 runs (113 atoms): 326 to 711 s each on 16 vCPUs (AMD EPYC, Intel Xeon).", "melt and quench of the insulator on the channel with PET-MAD, 10 runs (295 atoms): 1,313 to 1,963 s each on 16 vCPUs (AMD EPYC).", "r²SCAN relaxation of the stack in the DFT code, 10 runs (385 atoms): 329 to 1,426 s each on 16 vCPUs (AMD EPYC, Intel Xeon)."]}